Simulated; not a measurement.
{"series": "Core levels after adsorption of compounds of Zr on α-cristobalite SiO₂(101) with 2.4 OSiMe₃ and 2.4 OH per nm²", "what_changes": "the ligands", "about": "These values are gathered from the members' own records, and the series may have further members that aren't given here. A pair of members is compared in the methods that have both. The methods disagree on it if two put it in opposite orders, each by more than any stated margin, and it's otherwise too close to tell if one is within that margin. Signs are counted likewise. A percentage is null where the mean size is within the margin. Agreement between methods doesn't show that they're right.", "quantities": [{"quantity": "Zr 3d5/2 binding energy from the clean face's vacuum level, in eV", "methods_and_checks": ["Plane-wave PAW DFT in VASP 6.6.1, as the difference of total energies with and without a core hole, corrected on a surface for the hole's periodic images. Each functional takes the same structure, which r²SCAN+rVV10 in our DFT code relaxed, mostly from a learned potential's proposal. Each element's binding energies are tied to one measured line, so the functionals' agreement on their size shows little, and it's their changes between members that test them. The runs have a frozen core, and on our test molecules r²SCAN's 2p shifts of Al, Si, P and S were on average 6 to 7% larger than all-electron PySCF's, by up to 0.6 eV, and some metals' were off by as large a share or more. A small shift whose initial- and final-state parts nearly cancel can be off by a larger one. A member with unlike atoms of an element gives the sort that its note names. Unless the quantity names an element, that atom can be of another element from one member to the next, as the one that binds comes first. Outside metals each face has its own zero, its vacuum level, so a change of binding energy between faces includes that of their potentials, and spectra wouldn't show it as it stands. Members can differ in their site and coverage, and their own records have the known errors."], "members": [{"member": "ZrCl4", "note": "3d5/2 of Zr in ZrCl4, bonded to 4 Cl, and to O of the surface; its sort is unchecked against measurements", "r²SCAN": 187.87, "HSE06": 187.89, "PBEsol": 187.39}, {"member": "Zr(NMe2)4", "note": "3d5/2 of Zr in Zr(NMe2)4 (which has no bond to the surface), bonded to 4 N; its sort is unchecked against measurements", "r²SCAN": 184.58, "HSE06": 184.58, "PBEsol": 184.27}, {"member": "ZrCp(NMe2)3", "note": "3d5/2 of Zr in ZrCp(NMe2)3 (which has no bond to the surface), bonded to 3 N and 5 C; its sort is unchecked against measurements", "r²SCAN": 184.74, "HSE06": 184.67, "PBEsol": 184.43}, {"member": "Zr(NEtMe)4", "note": "3d5/2 of Zr in Zr(NEtMe)4 (which has no bond to the surface), bonded to 4 N; its sort is unchecked against measurements", "r²SCAN": 184.55, "HSE06": 184.54, "PBEsol": 184.24}], "agreement": {"margin": 0.1, "all methods": {"on_each_member's_sign": {"agree": 4, "disagree": 0}, "on_each_pair's_order": {"agree": 4, "disagree": 0, "too_close_to_tell": 2}}, "HSE06 against r²SCAN": {"on_each_member's_sign": {"agree": 4, "disagree": 0}, "on_each_pair's_order": {"agree": 4, "disagree": 0, "too_close_to_tell": 2}, "mean_difference": -0.015, "mean_absolute_difference_as_percent_of_the_mean_size": 0.0, "mean_absolute_difference_in_changes_between_members_as_percent_of_their_mean_size": 2.8}, "PBEsol against r²SCAN": {"on_each_member's_sign": {"agree": 4, "disagree": 0}, "on_each_pair's_order": {"agree": 5, "disagree": 0, "too_close_to_tell": 1}, "mean_difference": -0.353, "mean_absolute_difference_as_percent_of_the_mean_size": 0.2, "mean_absolute_difference_in_changes_between_members_as_percent_of_their_mean_size": 5.0}}}, {"quantity": "shift of the named atom's line from the free molecule's, in eV", "methods_and_checks": ["Plane-wave PAW DFT in VASP 6.6.1, as the difference of total energies with and without a core hole, corrected on a surface for the hole's periodic images. Each functional takes the same structure, which r²SCAN+rVV10 in our DFT code relaxed, mostly from a learned potential's proposal. Each element's binding energies are tied to one measured line, so the functionals' agreement on their size shows little, and it's their changes between members that test them. The runs have a frozen core, and on our test molecules r²SCAN's 2p shifts of Al, Si, P and S were on average 6 to 7% larger than all-electron PySCF's, by up to 0.6 eV, and some metals' were off by as large a share or more. A small shift whose initial- and final-state parts nearly cancel can be off by a larger one. A member with unlike atoms of an element gives the sort that its note names. Unless the quantity names an element, that atom can be of another element from one member to the next, as the one that binds comes first. Outside metals each face has its own zero, its vacuum level, so a change of binding energy between faces includes that of their potentials, and spectra wouldn't show it as it stands. Members can differ in their site and coverage, and their own records have the known errors."], "members": [{"member": "ZrCl4", "note": "3d5/2 of Zr in ZrCl4, bonded to 4 Cl, and to O of the surface; counted from free ZrCl4's Zr bonded to 4 Cl; its sort is unchecked against measurements", "r²SCAN": -1.48, "HSE06": -1.46, "PBEsol": -1.56}, {"member": "Zr(NMe2)4", "note": "3d5/2 of Zr in Zr(NMe2)4 (which has no bond to the surface), bonded to 4 N; counted from free Zr(NMe2)4's Zr bonded to 4 N; its sort is unchecked against measurements", "r²SCAN": -0.64, "HSE06": -0.64, "PBEsol": -0.66}, {"member": "ZrCp(NMe2)3", "note": "3d5/2 of Zr in ZrCp(NMe2)3 (which has no bond to the surface), bonded to 3 N and 5 C; counted from free ZrCp(NMe2)3's Zr bonded to 3 N and 5 C; its sort is unchecked against measurements", "r²SCAN": -0.72, "HSE06": -0.73, "PBEsol": -0.76}, {"member": "Zr(NEtMe)4", "note": "3d5/2 of Zr in Zr(NEtMe)4 (which has no bond to the surface), bonded to 4 N; counted from free Zr(NEtMe)4's Zr bonded to 4 N; its sort is unchecked against measurements", "r²SCAN": -0.6, "HSE06": -0.61, "PBEsol": -0.63}], "agreement": {"margin": 0.1, "all methods": {"on_each_member's_sign": {"agree": 4, "disagree": 0}, "on_each_pair's_order": {"agree": 4, "disagree": 0, "too_close_to_tell": 2}}, "HSE06 against r²SCAN": {"on_each_member's_sign": {"agree": 4, "disagree": 0}, "on_each_pair's_order": {"agree": 4, "disagree": 0, "too_close_to_tell": 2}, "mean_difference": 0.0, "mean_absolute_difference_as_percent_of_the_mean_size": 1.2, "mean_absolute_difference_in_changes_between_members_as_percent_of_their_mean_size": 3.7}, "PBEsol against r²SCAN": {"on_each_member's_sign": {"agree": 4, "disagree": 0}, "on_each_pair's_order": {"agree": 4, "disagree": 0, "too_close_to_tell": 2}, "mean_difference": -0.0425, "mean_absolute_difference_as_percent_of_the_mean_size": 4.9, "mean_absolute_difference_in_changes_between_members_as_percent_of_their_mean_size": 7.0}}}, {"quantity": "N 1s binding energy from the clean face's vacuum level, in eV", "methods_and_checks": ["Plane-wave PAW DFT in VASP 6.6.1, as the difference of total energies with and without a core hole, corrected on a surface for the hole's periodic images. Each functional takes the same structure, which r²SCAN+rVV10 in our DFT code relaxed, mostly from a learned potential's proposal. Each element's binding energies are tied to one measured line, so the functionals' agreement on their size shows little, and it's their changes between members that test them. The runs have a frozen core, and on our test molecules r²SCAN's 2p shifts of Al, Si, P and S were on average 6 to 7% larger than all-electron PySCF's, by up to 0.6 eV, and some metals' were off by as large a share or more. A small shift whose initial- and final-state parts nearly cancel can be off by a larger one. A member with unlike atoms of an element gives the sort that its note names. Unless the quantity names an element, that atom can be of another element from one member to the next, as the one that binds comes first. Outside metals each face has its own zero, its vacuum level, so a change of binding energy between faces includes that of their potentials, and spectra wouldn't show it as it stands. Members can differ in their site and coverage, and their own records have the known errors."], "members": [{"member": "Zr(NMe2)4", "note": "1s of N in Zr(NMe2)4 (which has no bond to the surface), bonded to 2 C and Zr; its sort is unchecked against measurements", "r²SCAN": 402.03, "HSE06": 402.06, "PBEsol": 402.18}, {"member": "ZrCp(NMe2)3", "note": "1s of N in ZrCp(NMe2)3 (which has no bond to the surface), bonded to 2 C and Zr; its sort is unchecked against measurements", "r²SCAN": 402.05, "HSE06": 402.07, "PBEsol": 402.21}, {"member": "Zr(NEtMe)4", "note": "1s of N in Zr(NEtMe)4 (which has no bond to the surface), bonded to 2 C and Zr; its sort is unchecked against measurements", "r²SCAN": 401.86, "HSE06": 401.89, "PBEsol": 402.01}], "agreement": {"margin": 0.1, "all methods": {"on_each_member's_sign": {"agree": 3, "disagree": 0}, "on_each_pair's_order": {"agree": 2, "disagree": 0, "too_close_to_tell": 1}}, "HSE06 against r²SCAN": {"on_each_member's_sign": {"agree": 3, "disagree": 0}, "on_each_pair's_order": {"agree": 2, "disagree": 0, "too_close_to_tell": 1}, "mean_difference": 0.0267, "mean_absolute_difference_as_percent_of_the_mean_size": 0.0, "mean_absolute_difference_in_changes_between_members_as_percent_of_their_mean_size": 5.3}, "PBEsol against r²SCAN": {"on_each_member's_sign": {"agree": 3, "disagree": 0}, "on_each_pair's_order": {"agree": 2, "disagree": 0, "too_close_to_tell": 1}, "mean_difference": 0.153, "mean_absolute_difference_as_percent_of_the_mean_size": 0.0, "mean_absolute_difference_in_changes_between_members_as_percent_of_their_mean_size": 5.3}}}, {"quantity": "C 1s binding energy from the clean face's vacuum level, in eV", "methods_and_checks": ["Plane-wave PAW DFT in VASP 6.6.1, as the difference of total energies with and without a core hole, corrected on a surface for the hole's periodic images. Each functional takes the same structure, which r²SCAN+rVV10 in our DFT code relaxed, mostly from a learned potential's proposal. Each element's binding energies are tied to one measured line, so the functionals' agreement on their size shows little, and it's their changes between members that test them. The runs have a frozen core, and on our test molecules r²SCAN's 2p shifts of Al, Si, P and S were on average 6 to 7% larger than all-electron PySCF's, by up to 0.6 eV, and some metals' were off by as large a share or more. A small shift whose initial- and final-state parts nearly cancel can be off by a larger one. A member with unlike atoms of an element gives the sort that its note names. Unless the quantity names an element, that atom can be of another element from one member to the next, as the one that binds comes first. Outside metals each face has its own zero, its vacuum level, so a change of binding energy between faces includes that of their potentials, and spectra wouldn't show it as it stands. Members can differ in their site and coverage, and their own records have the known errors."], "members": [{"member": "Zr(NMe2)4", "note": "1s of C in Zr(NMe2)4 (which has no bond to the surface), bonded to 3 H and N; its sort is unchecked against measurements", "r²SCAN": 290.1, "HSE06": 290.12, "PBEsol": 290.05}, {"member": "ZrCp(NMe2)3", "note": "1s of C in ZrCp(NMe2)3 (which has no bond to the surface), bonded to 3 H and N; its sort is unchecked against measurements", "r²SCAN": 289.97, "HSE06": 289.99, "PBEsol": 289.93}, {"member": "Zr(NEtMe)4", "note": "1s of C in Zr(NEtMe)4 (which has no bond to the surface), bonded to 3 H and N; its sort is unchecked against measurements", "r²SCAN": 290.0, "HSE06": 290.02, "PBEsol": 289.94}], "agreement": {"margin": 0.1, "all methods": {"on_each_member's_sign": {"agree": 3, "disagree": 0}, "on_each_pair's_order": {"agree": 1, "disagree": 0, "too_close_to_tell": 2}}, "HSE06 against r²SCAN": {"on_each_member's_sign": {"agree": 3, "disagree": 0}, "on_each_pair's_order": {"agree": 1, "disagree": 0, "too_close_to_tell": 2}, "mean_difference": 0.02, "mean_absolute_difference_as_percent_of_the_mean_size": 0.0, "mean_absolute_difference_in_changes_between_members_as_percent_of_their_mean_size": null}, "PBEsol against r²SCAN": {"on_each_member's_sign": {"agree": 3, "disagree": 0}, "on_each_pair's_order": {"agree": 1, "disagree": 0, "too_close_to_tell": 2}, "mean_difference": -0.05, "mean_absolute_difference_as_percent_of_the_mean_size": 0.0, "mean_absolute_difference_in_changes_between_members_as_percent_of_their_mean_size": null}}}]}